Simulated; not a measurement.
{"formula": "K3Cu2HP4O14", "space_group": "P-1", "property": "relaxed structure and formation energy", "method": {"name": "r²SCAN", "program": "dft", "known_error": "On oxides and halides in our tests, it missed measured formation enthalpies by 0.07 eV per atom and volumes by 1% on average. Its competing phases and elements may have used any of our builds. Put on one zero, their energies agreed within 0.13 meV per atom in nine of ten, but about one magnetic run in fifty ended in another state."}, "notes": ["The hull is built from a list of measured and predicted phases of these elements, in the same method. Most of those were relaxed by a learned potential and then loosely by DFT, which in a few left the potential's cell as it was.", "In our tests the cohesive energies of 22 transition metals missed by 0.4 eV per atom on average, and a compound carries its elements' errors in proportion.", "A label such as K1 counts that element's sites, in the structure's order.", "The formation energy is relative to bcc K, fcc Cu, H₂ molecules, black P (measured enthalpies usually start from red P or else from white P, which lies higher) and O₂ molecules.", "Our list of phases has no other structure of this formula, so none was compared.", "Its gap is called direct or indirect in the zone of the magnetic cell, which is twice as large as the crystal's primitive cell and folds its bands.", "r²SCAN can choose the wrong magnetic order, or give one to a crystal that really has none."], "caution": "Some of these results are doubtful; see the notes after them.", "structure": {"cell": {"a": 5.263, "b": 5.542, "c": 12.717, "alpha": 90.64, "beta": 100.43, "gamma": 117.07}, "sites": [["K", "1a", 0, 0, 0], ["K", "2i", 0.204, 0.852, 0.5637], ["Cu", "2i", 0.0249, 0.7676, 0.2798], ["H", "1e", 0.5, 0.5, 0], ["P", "2i", 0.412, 0.466, 0.3411], ["P", "2i", 0.4386, 0.7055, 0.1484], ["O", "2i", 0.2357, 0.1171, 0.8094], ["O", "2i", 0.2539, 0.378, 0.6232], ["O", "2i", 0.255, 0.8389, 0.1696], ["O", "2i", 0.2694, 0.6353, 0.3733], ["O", "2i", 0.2865, 0.1846, 0.3765], ["O", "2i", 0.3438, 0.4339, 0.2106], ["O", "2i", 0.3646, 0.6025, 0.0293]], "relaxed_in": "r²SCAN", "before_relaxation": {"source": "a calculated one from the Materials Project", "space_group": "P-1", "cell": {"a": 5.262, "b": 5.521, "c": 12.691, "alpha": 90.6, "beta": 100.44, "gamma": 117.17}, "sites": [["K", "1a", 0, 0, 0], ["K", "2i", 0.2027, 0.8498, 0.5634], ["Cu", "2i", 0.0278, 0.7735, 0.2799], ["H", "1e", 0.5, 0.5, 0], ["P", "2i", 0.4137, 0.469, 0.341], ["P", "2i", 0.4407, 0.7097, 0.1481], ["O", "2i", 0.2338, 0.112, 0.8097], ["O", "2i", 0.2525, 0.3749, 0.6232], ["O", "2i", 0.2574, 0.843, 0.1693], ["O", "2i", 0.271, 0.638, 0.3732], ["O", "2i", 0.2876, 0.1867, 0.3763], ["O", "2i", 0.3465, 0.4382, 0.2106], ["O", "2i", 0.3669, 0.6057, 0.0292]]}}, "values": {"formation_energy_eV_per_atom": -2.107, "energy_above_hull_meV_per_atom": 0, "cohesive_energy_eV_per_atom": 4.86, "band_gap_eV": 1.78, "gap_is_direct": false, "least_direct_gap_eV": 1.83, "density_g_per_cm3": 3.05, "volume_Å3_per_atom": 13.46, "magnetic_order": "antiferromagnetic", "kind_of_order_is_decided_in_this_method": true, "net_moment_μB_per_formula_unit": 0.0, "dimensions_of_bonding": 3, "is_polar": false, "nearest_neighbours_Å": {"H–O": 1.2, "P–O": 1.5, "Cu–O": 1.94, "K–O": 2.71}, "neighbours": {"K1": "12 O at 2.71 to 3.50 Å", "K2": "10 O (9 at 2.74 to 3.00 and 1 at 3.38 Å) [1 more O at 3.81 Å]", "Cu": "5 O (4 at 1.94 to 1.98 and 1 at 2.27 Å) [CuO₅ square pyramid]", "H": "2 O at 1.20 Å (180° apart)", "P1 and P2": "4 O at 1.50 to 1.62 Å", "O1": "1 P at 1.52 Å, 1 Cu at 1.96 Å (P–O–Cu 125°) and 2 K at 2.87 and 3.38 Å", "O2 and O4": "1 P at 1.53 to 1.54 Å, 1 Cu at 1.98 Å (P–O–Cu 126 to 129°) and 3 K at 2.83 to 2.96 Å", "O3": "1 P at 1.51 Å, 1 Cu at 1.94 Å (P–O–Cu 127°) and 1 K at 2.71 Å", "O5": "1 P at 1.50 Å, 1 Cu at 2.27 Å (P–O–Cu 131°) and 3 K (1 at 2.74, 1 at 2.75 and 1 at 3.00 Å)", "O6": "2 P at 1.62 Å (119° apart) and 1 K at 3.22 Å", "O7": "1 H at 1.20 Å, 1 P at 1.53 Å and 3 K (1 at 2.98, 1 at 3.15 and 1 at 3.50 Å)"}, "shortest_distances_of_other_pairs_Å": {"K–P": 3.33, "K–K": 3.45, "K–Cu": 3.53}, "lowest_mixture_of_other_formulas": [{"formula": "K2Cu3(P2O7)2", "space_group": "P2_1/c", "share_of_atoms": 0.479, "formation_energy_eV_per_atom": -2.014, "structure_is_by_analogy": true}, {"formula": "K2CuP2O7", "space_group": "P-42_1m", "share_of_atoms": 0.25, "formation_energy_eV_per_atom": -2.198, "structure_is_from": "the Materials Project"}, {"formula": "KH2PO4", "space_group": "Fdd2", "share_of_atoms": 0.167, "formation_energy_eV_per_atom": -1.964, "structure_is_from": "the Materials Project"}, {"formula": "KPO3", "space_group": "P2_1/c", "share_of_atoms": 0.104, "formation_energy_eV_per_atom": -2.45, "structure_is_from": "the Materials Project"}], "energy_above_that_mixture_meV_per_atom": -10}, "notes_on_the_results": {"notes": ["A learned potential took the relaxation's first steps, and DFT finished it. Its relaxation looked for no distortion of lower symmetry, except any that an order of spins or orbitals brings. A separate calculation of its harmonic phonons, in the same method, gave an imaginary mode. That may mean that the crystal would distort at 0 K, but in a metal or a magnet it can also be only an error of that calculation. These values are for the structure as given.", "Through its 5 O, Cu shares corners with 5 P. Through its 4 O, P1 shares corners with 3 Cu and 1 P (P–O–P 119°). Through its 4 O, P2 shares corners with 2 Cu and 1 P (P–O–P 119°). That count leaves out K.", "The relaxed crystal is itself among the listed phases, one from the Materials Project, and the Materials Project or the COD lists a sample in its space group.", "Without a U, the gap in r²SCAN of a compound with moments on an open d shell can be several times too narrow."]}, "run_times": {"relaxation_and_ground_state": ["The learned potential PET-MAD, first guess at the structure, which DFT may not use (24 atoms): 14 s on 4 vCPUs (AMD EPYC).", "r²SCAN single point, 24 runs (spin-polarised): from 8 s (24 atoms, 32 k-points, light settings) to 48 s (48 atoms, 80 k-points) on 16 vCPUs, summing to 6.4 min.", "r²SCAN single point (24 atoms, 32 k-points, light settings): 12 s on 4 vCPUs (AMD EPYC).", "r²SCAN relaxation (24 atoms, 32 k-points, spin-polarised, 7 steps): 22 s on 16 vCPUs (AMD EPYC).", "r²SCAN single point with band energies, 2 runs (48 atoms, 80 k-points, spin-polarised): 69 s (bands at 29 k-points) and 2.2 min (bands at 80 k-points) on 16 vCPUs (AMD EPYC).", "Together these used 2.7 vCPU-hours."]}}